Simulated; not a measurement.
{"formula": "YZnSn", "space_group": "P6_3/mmc", "property": "surface energy and work function", "of": {"face": "(0 0 0 1)", "termination": "half a plane of Y, with Sn at 1.85 Å beneath it as cut"}, "method": {"name": "r²SCAN on a slab", "program": "dft", "known_error": "In our r²SCAN tests, work functions were 0.2 eV too low on average and up to 0.7 (37 faces of 16 crystals), and five elements' mean surface energies within 21% of measurement; compounds' are untested."}, "notes": ["The surface stress is rough: in our test on one face of a metal, it went from 0.8 to 1.9 N/m with the mesh and the thickness.", "The cut leaves half of one plane on each side, and a face that ends in a whole plane can have very different values.", "The cut breaks 17.5 Y–Sn (3.17 Å) and 17.5 Y–Zn (3.66 Å) bonds per nm², for the two new faces together.", "The slab is bare and stoichiometric. A learned potential (PET-OMat) chose its cut and starting positions, from which r²SCAN relaxed it. A reconstruction may have been missed, and no other thickness was tried.", "The values leave out spin–orbit coupling."], "structure": {"cell": {"a": 4.454, "c": 16.166}, "sites": [["Y", "2a", 0, 0, 0], ["Y", "2b", 0, 0, 0.25], ["Zn", "4f", "1/3", "2/3", 0.1611], ["Sn", "4f", "1/3", "2/3", 0.6145]], "relaxed_in": "r²SCAN", "starting_structure": "a calculated one from the Materials Project", "slab": {"atoms": 24, "thickness_A": 16.2, "surface_cell": {"a": 4.45, "b": 7.71, "gamma": 90.0}}}, "values": {"surface_energy_J_per_m2": 1.26, "work_function_eV": 2.16, "tensile_surface_stress_averaged_over_directions_N_per_m": -0.6, "outer_atoms_move_out_from_slab_middle_A": {"Y": -0.49}}, "ground_state": {"method": "r²SCAN", "program": "dft", "energy_above_hull_meV_per_atom": 0, "magnetic_order": "none"}, "notes_on_the_results": {"notes": ["Another cut of this face gives 1.4 J/m², as the mean of its two sides."]}, "run_times": {"this_property": ["The learned potential PET-OMat, first guess at the structure, which DFT may not use (12 atoms): 7 s on 4 vCPUs (Intel Xeon).", "The learned potential PET-OMat, screening and relaxations of candidate slabs, 3 runs (at most 112 atoms): from 30 s (1 face) to 5.0 min (14 faces) on 16 vCPUs (AMD EPYC), summing to 6.9 min.", "r²SCAN relaxation in a fixed cell, 5 runs (cell with vacuum): from 17 s (12 atoms, 81 k-points, 5 steps) to 2.2 min (48 atoms, 18 k-points, 6 steps) on 16 vCPUs (AMD EPYC), summing to 6.2 min.", "r²SCAN single point, 8 runs: from 10 s (12 atoms, 845 k-points) to 87 s (36 atoms, 52 k-points, cell with vacuum) on 16 vCPUs (AMD EPYC), summing to 7.0 min.", "r²SCAN single point (12 atoms, 169 k-points, cell with vacuum): 46 s on 4 vCPUs (AMD EPYC).", "Together these used 5.4 vCPU-hours.", "These runs were for 5 cuts of its faces together."]}}